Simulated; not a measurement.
{"material": "amorphous La₀.₆Ta₀.₄O₁.₉ on GaN", "family": "amorphous insulators on GaN and silicon carbide", "design": {"channel": "GaN", "host": "La", "guest": "Ta", "share": 0.4, "nitrogen": 0}, "what": "one cell of amorphous La₀.₆Ta₀.₄O₁.₉", "formula": "La19Ta13O61", "method": "Quenched from the melt with the learned potential PET-MAD, which also gave the vibrations, and relaxed with its cell in r²SCAN (our DFT code). The gap with vibrations is from one snapshot, so its difference from the gap at rest is noisy. A gap is at Γ. It passes over one filled level for every 20 anions, and up to as many empty ones that are spread over fewer than ten atoms. The optical permittivity is from r²SCAN in VASP.", "check_against_measurements": {"summary": "Barriers for holes were compared with 18 photoemission values from three groups, mostly of simple oxides on GaN. A change of insulator within one group's values was 0.63 eV off, against 1.03 eV for predicting no change, but among the metal oxides alone it was hardly better than predicting no change. Barriers for electrons failed the same check (1.6 eV off, no better than no change), and oxynitrides, the interface's own dipole and the other properties are unchecked.", "properties": {"barrier for holes": {"bar": "missed, with an error in a change of 0.63 eV, where 0.5 was allowed and predicting no change gives 1.03", "least_change_taken_as_resolved": "0.65 eV"}}, "failed": {"barrier for electrons": "an error in a change of 1.63 eV, against a bar of 0.50 and 1.60 for predicting no change"}}, "known_limit": "Against 12 measured cases on GaN and SiC, ten of this method's conduction edges were within about 0.8 eV, as often high as low. MgO's was about 3 eV too low, and that of an oxide of Al and Ti 1.5 eV too high. So a change in the barrier for electrons between insulators was no better than predicting none.", "caveats": ["By our own rule, a cell is partly crystallised if its cations' strongest Bragg peak is over half a perfect crystal's. Glassy ones have 0.15 to 0.4 of it, and some lie between.", "The hybrid's gaps of these glasses can miss those of real films by about 2 eV either way. Silica's is 9.9 eV against a measured 8.9 (Afanas'ev and Stesmans, 2000), and MgO's barriers on GaN are 2.3 eV for holes and 0.1 for electrons, against a measured 1.2 and 2.8 (Supardan and colleagues, 2019)."], "quench_ps": 13.8, "partly_crystallised": false, "density_g_cm3": 6.882, "optical_permittivity_zz": 4.071, "gap_ev": {"r2scan": 4.293, "hse06": 5.398, "dielectric_dependent_pbe0": 6.123, "dielectric_dependent_pbe0_with_vibrations": 6.014}, "cations": {"La": {"anions_around": 7.368, "median_bond_angstrom": 2.507}, "Ta": {"anions_around": 5.692, "median_bond_angstrom": 1.978}}, "largest_force_left_ev_angstrom": 0.246, "structure_from_learned_potential": {"lattice_angstrom": [[11.309, 0.0, 0.0], [0.0, 11.309, 0.0], [0.0, 0.0, 11.309]], "sites_fractional": [["La", 0.0279, 0.708, 0.1221], ["O", 0.8656, 0.5416, 0.1708], ["Ta", 0.679, 0.4978, 0.5294], ["La", 0.4329, 0.9723, 0.685], ["O", 0.0411, 0.9305, 0.4034], ["La", 0.4433, 0.7961, 0.9876], ["Ta", 0.4731, 0.0143, 0.2307], ["Ta", 0.1759, 0.8044, 0.8341], ["O", 0.3827, 0.2945, 0.3796], ["La", 0.5836, 0.174, 0.9885], ["O", 0.8854, 0.2515, 0.6077], ["O", 0.2814, 0.6715, 0.473], ["La", 0.2513, 0.1397, 0.8815], ["O", 0.6219, 0.3687, 0.0958], ["O", 0.5728, 0.8384, 0.8277], ["O", 0.7434, 0.2612, 0.8397], ["O", 0.6096, 0.9699, 0.313], ["Ta", 0.6213, 0.7528, 0.684], ["O", 0.8047, 0.8179, 0.3425], ["O", 0.1803, 0.24, 0.4702], ["La", 0.5646, 0.3621, 0.2957], ["O", 0.7535, 0.0649, 0.0321], ["La", 0.7163, 0.0963, 0.5665], ["O", 0.4511, 0.1002, 0.845], ["O", 0.7448, 0.4398, 0.3973], ["O", 0.5219, 0.174, 0.2003], ["O", 0.3821, 0.3973, 0.1307], ["O", 0.7652, 0.7311, 0.7562], ["La", 0.5924, 0.7589, 0.3485], ["Ta", 0.0071, 0.0095, 0.7443], ["O", 0.6303, 0.5842, 0.9716], ["La", 0.4599, 0.3837, 0.6944], ["O", 0.0735, 0.3274, 0.0664], ["La", 0.8003, 0.003, 0.2198], ["O", 0.0469, 0.5022, 0.577], ["O", 0.0588, 0.1026, 0.2228], ["Ta", 0.1149, 0.9932, 0.1114], ["Ta", 0.3421, 0.169, 0.4927], ["O", 0.8599, 0.0371, 0.8163], ["Ta", 0.3381, 0.6681, 0.6359], ["O", 0.6588, 0.3438, 0.625], ["O", 0.3244, 0.2329, 0.6505], ["O", 0.5062, 0.6158, 0.7016], ["O", 0.0652, 0.166, 0.7625], ["O", 0.956, 0.9067, 0.1039], ["O", 0.2865, 0.0136, 0.5365], ["O", 0.3909, 0.5988, 0.0079], ["O", 0.794, 0.5112, 0.666], ["O", 0.8561, 0.6882, 0.9955], ["O", 0.8574, 0.2856, 0.1436], ["Ta", 0.8161, 0.3486, 0.7187], ["La", 0.9586, 0.6282, 0.7325], ["O", 0.6407, 0.9082, 0.6132], ["O", 0.0292, 0.3497, 0.3245], ["Ta", 0.9463, 0.7989, 0.4254], ["O", 0.1735, 0.7096, 0.6828], ["O", 0.3014, 0.5023, 0.6414], ["O", 0.9464, 0.0141, 0.5949], ["O", 0.4456, 0.7911, 0.5716], ["O", 0.2325, 0.3441, 0.8528], ["O", 0.2574, 0.0965, 0.0903], ["O", 0.3351, 0.0704, 0.3228], ["La", 0.131, 0.3424, 0.6737], ["O", 0.3452, 0.7756, 0.7913], ["O", 0.8043, 0.1128, 0.3937], ["O", 0.9504, 0.3989, 0.8069], ["O", 0.4205, 0.846, 0.2642], ["O", 0.6854, 0.7859, 0.123], ["O", 0.0386, 0.6865, 0.3485], ["O", 0.6054, 0.5804, 0.214], ["O", 0.4853, 0.3739, 0.8998], ["O", 0.5228, 0.4737, 0.4866], ["La", 0.2459, 0.2481, 0.2254], ["La", 0.2132, 0.4836, 0.9918], ["O", 0.1176, 0.6599, 0.9173], ["O", 0.1847, 0.9626, 0.7561], ["O", 0.5041, 0.1284, 0.5385], ["La", 0.0017, 0.1456, 0.4333], ["O", 0.9306, 0.7535, 0.5767], ["La", 0.1501, 0.5195, 0.4169], ["La", 0.789, 0.8721, 0.9214], ["Ta", 0.7285, 0.6272, 0.0977], ["La", 0.2525, 0.8664, 0.3899], ["O", 0.0015, 0.8429, 0.8153], ["O", 0.11, 0.5237, 0.1775], ["O", 0.0655, 0.0531, 0.9586], ["O", 0.6725, 0.6702, 0.5264], ["La", 0.9149, 0.2011, 0.9602], ["O", 0.236, 0.8692, 0.9765], ["O", 0.4999, 0.98, 0.0713], ["Ta", 0.969, 0.3995, 0.1812], ["Ta", 0.5059, 0.4686, 0.0295], ["O", 0.1682, 0.8591, 0.1973]]}, "structure_after_r2scan": {"lattice_angstrom": [[11.497, -0.581, 0.327], [-0.581, 10.695, -0.046], [0.327, -0.046, 11.752]], "sites_fractional": [["La", 0.9401, 0.7272, 0.1911], ["O", 0.7875, 0.5048, 0.1769], ["Ta", 0.7291, 0.5373, 0.5221], ["La", 0.4549, 0.9648, 0.6744], ["O", 0.0961, 0.9712, 0.4203], ["La", 0.4253, 0.8032, 0.9537], ["Ta", 0.5053, 0.0037, 0.2092], ["Ta", 0.1648, 0.7766, 0.8204], ["O", 0.4498, 0.2484, 0.3821], ["La", 0.592, 0.184, 0.9649], ["O", 0.8485, 0.1849, 0.6213], ["O", 0.254, 0.6686, 0.4759], ["La", 0.2669, 0.1466, 0.8618], ["O", 0.5936, 0.4204, 0.0581], ["O", 0.5573, 0.824, 0.7997], ["O", 0.7162, 0.2942, 0.8054], ["O", 0.6354, 0.0096, 0.3029], ["Ta", 0.6508, 0.7671, 0.6726], ["O", 0.844, 0.8366, 0.3322], ["O", 0.2258, 0.2165, 0.4274], ["La", 0.5944, 0.3682, 0.274], ["O", 0.7656, 0.1036, 0.0331], ["La", 0.7024, 0.1294, 0.494], ["O", 0.4523, 0.0691, 0.8494], ["O", 0.8422, 0.523, 0.3991], ["O", 0.5145, 0.1816, 0.1583], ["O", 0.3416, 0.4084, 0.1187], ["O", 0.7777, 0.7828, 0.7619], ["La", 0.6211, 0.7689, 0.3437], ["Ta", 0.0196, 0.9991, 0.7514], ["O", 0.5515, 0.6353, 0.998], ["La", 0.5164, 0.3719, 0.6789], ["O", 0.942, 0.2948, 0.1327], ["La", 0.8569, 0.0707, 0.2214], ["O", 0.0179, 0.3768, 0.6039], ["O", 0.0788, 0.0978, 0.192], ["Ta", 0.1175, 0.983, 0.0784], ["Ta", 0.3563, 0.1726, 0.5054], ["O", 0.8785, 0.0305, 0.8348], ["Ta", 0.3251, 0.6624, 0.6155], ["O", 0.7069, 0.3518, 0.5815], ["O", 0.3163, 0.248, 0.6516], ["O", 0.6265, 0.5798, 0.6778], ["O", 0.0806, 0.171, 0.7337], ["O", 0.9409, 0.9204, 0.0832], ["O", 0.3369, 0.9977, 0.5114], ["O", 0.335, 0.584, 0.9573], ["O", 0.8526, 0.5196, 0.6382], ["O", 0.8065, 0.6569, 0.9844], ["O", 0.7693, 0.2729, 0.3085], ["Ta", 0.8362, 0.3395, 0.6895], ["La", 0.9002, 0.6232, 0.8113], ["O", 0.6469, 0.9323, 0.5979], ["O", 0.0047, 0.3497, 0.3644], ["Ta", 0.9553, 0.8688, 0.4542], ["O", 0.1539, 0.6388, 0.6881], ["O", 0.3512, 0.5022, 0.6519], ["O", 0.9692, 0.9738, 0.6064], ["O", 0.475, 0.7463, 0.5784], ["O", 0.1508, 0.3311, 0.9252], ["O", 0.2664, 0.089, 0.0557], ["O", 0.3502, 0.0313, 0.2679], ["La", 0.1528, 0.4014, 0.7359], ["O", 0.3294, 0.7715, 0.7567], ["O", 0.8782, 0.0527, 0.4174], ["O", 0.938, 0.3948, 0.8174], ["O", 0.453, 0.8326, 0.2585], ["O", 0.714, 0.7728, 0.1502], ["O", 0.0421, 0.7441, 0.363], ["O", 0.5776, 0.5852, 0.2365], ["O", 0.4439, 0.3521, 0.8826], ["O", 0.591, 0.4818, 0.457], ["La", 0.2806, 0.2121, 0.2253], ["La", 0.1526, 0.4969, 0.0471], ["O", 0.0907, 0.6284, 0.9084], ["O", 0.186, 0.9491, 0.7426], ["O", 0.5136, 0.1664, 0.5843], ["La", 0.0316, 0.1792, 0.5016], ["O", 0.9527, 0.7405, 0.5632], ["La", 0.0363, 0.5713, 0.4919], ["La", 0.7693, 0.8895, 0.9583], ["Ta", 0.6796, 0.6011, 0.0988], ["La", 0.2424, 0.8515, 0.349], ["O", 0.0053, 0.8229, 0.8191], ["O", 0.0239, 0.5345, 0.2016], ["O", 0.0809, 0.0522, 0.9306], ["O", 0.7185, 0.7158, 0.5145], ["La", 0.9406, 0.2161, 0.9399], ["O", 0.2256, 0.8531, 0.9511], ["O", 0.5448, 0.9568, 0.0556], ["Ta", 0.9046, 0.3978, 0.258], ["Ta", 0.446, 0.4723, 0.9999], ["O", 0.1429, 0.8399, 0.1641]]}, "run_times": ["r²SCAN and HSE06 on the channel's crystal in our DFT code (4 atoms): 11 s on 16 vCPUs (Intel Xeon).", "melt, quench and vibrations of the glass with PET-MAD, 6 runs (93 atoms): 707 to 1,874 s each on 4 vCPUs (AMD EPYC, Intel Xeon).", "r²SCAN relaxation of the glass in our DFT code, 6 runs (93 atoms): 169 to 746 s each on 16 vCPUs (AMD EPYC, Intel Xeon).", "levels of the glass in our DFT code, once with HSE06 and twice with dielectric-dependent PBE0, 6 runs (93 atoms): 213 to 417 s each on 16 vCPUs (AMD EPYC, Intel Xeon).", "melt and quench of the insulator on the channel with PET-MAD, 10 runs (276 atoms): 1,162 to 3,783 s each on 16 vCPUs (AMD EPYC, Intel Xeon).", "r²SCAN relaxation of the stack in our DFT code, 10 runs (366 atoms): 455 to 1,833 s each on 16 vCPUs (AMD EPYC, Intel Xeon)."]}